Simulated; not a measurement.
{"formula": "NbPd5Pt6", "space_group": "Immm", "property": "orbital make-up of the electronic states", "method": {"name": "r²SCAN, with Löwdin's projections of the states", "program": "our DFT code", "known_error": "In our tests on 61 crystals, our DFT code and VASP agreed within 0.05 eV on a centre and 1 point on a share nine times in ten, but another choice of orbitals often changes a share by 10 to 60% of itself, and typically moves a centre by 0.1 eV, or by 0.3 for an early metal's d and 0.7 for a metal's p."}, "notes": ["Our DFT code projects the states on free atoms' orbitals, made orthogonal by Löwdin's method, and our own script averages over energy, so counts and shares are approximate.", "A shell's centre is the mean energy of the middle 80% of its filled states, over all its element's atoms, and its marks are the means around their 10% and 90% points. Its count includes its share of the bonds, so a formally empty shell has one too.", "Energies are from the Fermi level, and states are counted down to −12 eV, or −17 for Nb 4d. A shell may have gaps between its marks, so its centre is a mean and needn't be a level. Weight in a distant band can pull a mark far out, and the centre too.", "Densities of states are of both spins, and are converged to about 5%, except beside narrow peaks and in dips. Those at the Fermi level are averaged over about 0.1 eV, so beside a steep edge they take in its tail.", "The rest of the states lies in shells that aren't named, such as most elements' outer s, or in no orbital, as between the atoms. Most metals' empty p shells aren't projected on, so their neighbours' counts and shares take in part of that weight.", "These states are calculated without spin–orbit coupling, which would split Pt 5d."], "structure": {"cell": {"a": 3.911, "b": 7.937, "c": 11.765}, "sites": [["Nb", "2a", 0, 0, 0], ["Pd", "2d", 0.5, 0, 0.5], ["Pd", "4i", 0, 0, 0.3358], ["Pd", "4j", 0.5, 0, 0.1656], ["Pt", "4h", 0, 0.2569, 0.5], ["Pt", "8l", 0, 0.2466, 0.1656]], "relaxed_in": "r²SCAN", "starting_structure": "a calculated one from the Alexandria database"}, "values": {"filled_shells": {"Nb 4d": {"electrons_per_atom": 3.9, "centre_eV": -3.65, "lower_mark_eV": -6.0, "upper_mark_eV": -1.0}, "Pd 4d": {"electrons_per_atom": 9.2, "centre_eV": -2.82, "lower_mark_eV": -5.3, "upper_mark_eV": -0.6}, "Pt 5d": {"electrons_per_atom": 8.9, "centre_eV": -3.31, "lower_mark_eV": -5.6, "upper_mark_eV": -0.8}}, "states_at_the_fermi_level_per_eV_per_atom": 1.11, "mean_states_per_eV_per_atom_in_ranges_from_the_fermi_level": {"−1.5 to 0 eV": 1.32, "−0.3 to 0 eV": 1.33, "0 to 0.3 eV": 0.8, "0 to 1.5 eV": 0.52}, "shares_at_the_fermi_level_percent": {"Pt 5d": 48, "Pd 4d": 40, "Nb 4d": 4, "the rest": 8}, "states_at_the_fermi_level_per_eV_per_atom_of_its_element": {"Nb 4d": 0.58, "Pd 4d": 1.06, "Pt 5d": 1.06}}, "ground_state": {"method": "r²SCAN", "program": "our DFT code", "energy_above_hull_meV_per_atom": 0, "magnetic_order": "none"}, "notes_on_the_results": {"notes": ["Within 1.5 eV of the Fermi level the density of states, per eV and atom and averaged over about 0.1 eV, is highest (1.41) at −1.35 eV. Within 1.5 eV of the Fermi level it is lowest (0.32) at +1.20 eV."]}, "run_times": {"this_property": ["Our DFT code, r²SCAN single point with density of states (12 atoms, 10×10×10 k-mesh, 19×19×19 k-mesh for the density of states): 87 s on 16 vCPUs (AMD EPYC)."]}}